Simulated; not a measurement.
{"material": "amorphous Si₄₄B₃₅Al₂₁ oxide", "family": "silicate glasses and oxynitrides", "design": {"base": "Si", "second": "Al", "second_percent": 21, "third": "B", "third_percent": 35, "fourth": null, "fourth_percent": 0, "nitrogen": 0}, "nominal_atomic_percent": {"Al": 7.72, "B": 12.87, "O": 63.24, "Si": 16.18}, "method": "One cell of this glass, which learned potentials quenched from the melt and DFT then relaxed. One cell's values scatter about the glass's. Springs kept the hot anions from pairing. So fast a quench leaves more disorder than a real glass has, and the composition may really crystallise or unmix. VASP then calculated the cells in r²SCAN+rVV10 at one k-point, without spin. A cell counts as relaxed if no force is over 0.15 eV/Å. A learned potential proposes how the ions follow a strain or a field, and directions in which it slides are pinned. That can leave one cell's modulus a fifth too high. The moduli are Voigt's averages, an upper bound. Neighbours are counted within 1.32 times the cation's usual distance to its three nearest anions, and their means are over the cations. The mean bond length averages each kind of bond's median. The formation energy is from the elements' crystals and molecules, whose runs had their own cutoff and k-meshes, with no correction. The electrons' responses are plain r²SCAN's. The spectrum is of independent electrons on a finer mesh, with the empty bands raised by HSE06's shift. Tauc's line is fitted where α is 30,000 to 200,000 per cm, and no gap is given where it ends well below the cells' lowest transitions. The index is at 633 nm, from ε∞ in a finite field, with that spectrum's dispersion.", "check_against_measurements": {"summary": "Against measurements on dense films and bulk glasses of oxides and oxynitrides, this method's mean error, and its root-mean-square error in a change, were: density 1% low and 5% (45 cases); Young's modulus 18% low and 21% (29 cases); index 1% high and 3% (34 cases); dielectric constant κ 3% low and 37% (76 cases); Tauc gap 13% low and 23% (31 cases, and 1 with no value). Over amorphous materials of all sorts, they were 1% high and 2% for 50 bond lengths, and 1% high and 13% for 53 coordination numbers. No formation energy or thermal conductivity was compared.", "properties": {"density": {"bar": "met", "least_change_taken_as_resolved": "12%"}, "Young's modulus": {"bar": "missed, with an error in a change of 21% (23% among films), against a bar of 11% and 64% for predicting no change", "least_change_taken_as_resolved": "26%"}, "refractive index": {"bar": "missed, with an error in a change of 4.1% among films, against a bar of 3.5% and 19% for predicting no change", "least_change_taken_as_resolved": "7%"}, "dielectric constant κ": {"bar": "missed, with an error in a change of 37% (45% among films), against a bar of 15% and 90% for predicting no change", "least_change_taken_as_resolved": "57%"}, "Tauc gap": {"bar": "missed, with an error in a change of 23%, against a bar of 9% and 39% for predicting no change", "least_change_taken_as_resolved": "26%"}, "mean bond length": {"bar": "missed, with an error in a change of 2.7% among films, against a bar of 2% and 22% for predicting no change", "least_change_taken_as_resolved": "4%"}, "mean coordination number": {"bar": "missed, with an error in a change of 13% (15% among films), against a bar of 10% and 69% for predicting no change", "least_change_taken_as_resolved": "17%"}}}, "atoms_in_the_cell": {"Al": 8, "B": 12, "O": 62, "Si": 16}, "density_g_per_cm3": 2.176, "youngs_modulus_gpa": 53.815, "mean_coordination": 3.722, "mean_bond_length_angstrom": 1.585, "formation_energy_ev_per_atom": -2.842, "static_dielectric_constant": 4.11, "refractive_index": 1.485, "tauc_gap_ev": 7.112, "bulk_modulus_gpa": 32.081, "shear_modulus_gpa": 22.048, "electronic_dielectric_constant": 2.18, "hse06_gap_between_levels_at_gamma_ev": 5.781, "failures": [], "structure_from_the_learned_potential": {"cubic_cell_side_angstrom": 11.117, "positions_angstrom": {"Al": [[1.785, 9.5, 3.978], [8.124, 3.831, 0.957], [1.929, 1.819, 0.45], [5.057, 8.763, 2.749], [3.695, 4.241, 10.016], [7.936, 4.058, 4.246], [7.573, 8.444, 4.939], [10.193, 4.766, 3.03]], "B": [[7.157, 0.704, 8.444], [3.12, 7.592, 4.771], [2.569, 10.874, 6.666], [10.159, 7.034, 4.704], [5.213, 7.504, 0.093], [4.283, 5.435, 5.827], [1.29, 1.05, 5.16], [0.614, 7.943, 0.894], [5.343, 2.889, 3.369], [0.876, 7.402, 6.109], [11.087, 3.759, 0.716], [3.401, 10.993, 2.261]], "O": [[9.814, 0.306, 0.389], [8.506, 1.466, 5.198], [3.465, 4.343, 5.678], [1.814, 7.355, 1.09], [10.984, 10.441, 8.944], [0.082, 4.963, 8.754], [6.251, 8.58, 3.92], [0.35, 2.147, 8.583], [1.8, 6.832, 9.638], [10.666, 7.595, 1.705], [1.838, 8.023, 5.274], [5.382, 1.25, 11.029], [3.984, 7.926, 10.659], [7.324, 7.406, 6.286], [2.042, 2.146, 5.347], [5.462, 5.39, 6.438], [0.479, 8.877, 11.011], [8.364, 9.938, 5.344], [9.102, 9.205, 10.391], [8.451, 4.651, 2.549], [9.152, 7.746, 3.97], [6.082, 6.837, 10.379], [3.376, 2.865, 0.024], [10.686, 5.94, 4.175], [4.335, 1.986, 6.646], [0.107, 9.307, 3.568], [9.752, 3.406, 4.205], [3.388, 8.432, 3.737], [5.343, 4.38, 9.576], [7.69, 4.795, 10.759], [1.927, 0.221, 7.73], [1.307, 6.707, 7.156], [6.446, 3.263, 4.004], [3.845, 6.613, 5.254], [10.677, 7.614, 5.823], [0.64, 1.768, 1.615], [0.166, 4.634, 1.687], [10.634, 7.708, 8.839], [4.576, 10.383, 2.27], [4.224, 2.43, 4.022], [1.838, 10.846, 5.426], [3.88, 10.539, 6.635], [3.294, 1.105, 1.527], [2.239, 10.675, 2.82], [6.176, 0.32, 5.661], [11.113, 1.092, 4.837], [5.236, 2.969, 1.993], [8.953, 9.515, 2.015], [7.563, 2.196, 0.97], [9.841, 3.044, 0.709], [7.269, 5.647, 8.277], [5.451, 7.76, 1.386], [7.927, 4.978, 5.68], [2.474, 3.844, 8.806], [0.847, 3.46, 10.8], [9.487, 1.245, 2.788], [1.67, 0.696, 10.309], [3.319, 5.45, 0.071], [7.603, 1.242, 9.6], [5.802, 0.489, 8.242], [7.277, 10.709, 0.476], [8.065, 0.399, 7.486]], "Si": [[10.026, 8.621, 2.794], [9.772, 1.774, 4.278], [3.561, 2.754, 5.458], [7.026, 5.889, 6.689], [10.204, 1.497, 1.376], [0.617, 6.515, 8.629], [10.588, 9.071, 9.745], [6.579, 5.414, 9.75], [4.475, 2.07, 0.913], [0.893, 0.604, 8.935], [0.931, 3.601, 9.115], [6.979, 1.106, 11.088], [8.772, 10.154, 0.542], [5.067, 0.549, 6.803], [7.789, 0.176, 5.896], [2.768, 6.908, 10.939]]}}, "structure_relaxed_by_dft": {"cubic_cell_side_angstrom": 11.089, "positions_angstrom": {"Al": [[1.79, 9.469, 3.906], [8.122, 3.811, 0.988], [1.928, 1.777, 0.395], [5.049, 8.756, 2.764], [3.671, 4.235, 9.984], [7.951, 4.029, 4.244], [7.568, 8.405, 4.935], [10.225, 4.748, 3.051]], "B": [[7.162, 0.738, 8.444], [3.143, 7.619, 4.821], [2.563, 10.852, 6.593], [10.143, 7.018, 4.726], [5.196, 7.501, 0.081], [4.3, 5.454, 5.842], [1.319, 1.068, 5.095], [0.596, 7.92, 0.9], [5.34, 2.906, 3.343], [0.884, 7.42, 6.121], [11.082, 3.729, 0.719], [3.384, 10.923, 2.186]], "O": [[9.764, 0.279, 0.394], [8.493, 1.47, 5.191], [3.457, 4.382, 5.65], [1.814, 7.367, 1.106], [10.898, 10.415, 8.926], [0.041, 4.944, 8.718], [6.244, 8.522, 3.922], [0.317, 2.145, 8.519], [1.745, 6.786, 9.658], [10.621, 7.539, 1.708], [1.843, 8.048, 5.29], [5.375, 1.27, 10.986], [3.961, 7.896, 10.6], [7.351, 7.362, 6.282], [2.01, 2.204, 5.289], [5.491, 5.348, 6.429], [0.432, 8.852, 10.992], [8.327, 9.915, 5.335], [9.024, 9.161, 10.374], [8.483, 4.629, 2.564], [9.121, 7.709, 3.982], [6.08, 6.83, 10.355], [3.352, 2.854, 11.087], [10.688, 5.93, 4.199], [4.276, 2.005, 6.622], [0.1, 9.25, 3.57], [9.784, 3.386, 4.21], [3.407, 8.426, 3.754], [5.324, 4.376, 9.563], [7.666, 4.775, 10.771], [1.762, 0.189, 7.559], [1.307, 6.705, 7.161], [6.458, 3.261, 3.963], [3.862, 6.67, 5.365], [10.655, 7.621, 5.833], [0.653, 1.725, 1.572], [0.212, 4.589, 1.7], [10.574, 7.682, 8.819], [4.596, 10.395, 2.323], [4.219, 2.457, 4.003], [1.968, 10.864, 5.269], [3.871, 10.535, 6.706], [3.284, 1.086, 1.49], [2.187, 10.505, 2.6], [6.152, 0.354, 5.669], [0.011, 1.042, 4.833], [5.203, 2.993, 1.966], [8.912, 9.469, 2.027], [7.549, 2.18, 1.017], [9.824, 3.024, 0.715], [7.282, 5.612, 8.28], [5.408, 7.776, 1.379], [7.956, 4.925, 5.692], [2.451, 3.853, 8.767], [0.837, 3.429, 10.748], [9.483, 1.232, 2.79], [1.692, 0.694, 10.186], [3.302, 5.429, 0.091], [7.63, 1.235, 9.616], [5.798, 0.586, 8.244], [7.219, 10.674, 0.508], [8.057, 0.403, 7.48]], "Si": [[9.985, 8.57, 2.798], [9.771, 1.754, 4.282], [3.536, 2.793, 5.425], [7.051, 5.845, 6.69], [10.178, 1.473, 1.367], [0.585, 6.493, 8.617], [10.512, 9.043, 9.725], [6.573, 5.397, 9.744], [4.455, 2.078, 0.894], [0.845, 0.593, 8.848], [0.905, 3.589, 9.066], [6.967, 1.105, 11.088], [8.712, 10.107, 0.557], [5.045, 0.589, 6.817], [7.766, 0.187, 5.892], [2.748, 6.889, 10.927]]}}, "run_times": ["melt and quench on the learned potential PET-MAD-S 1.6 (with VASP's single points, to correct its pressure), 6 runs (98 to 103 atoms): 4,295 to 6,177 s each on 4 vCPUs (AMD EPYC, Intel Xeon).", "r²SCAN+rVV10 relaxation in VASP, 6 runs (98 to 103 atoms): 375 to 843 s each on 16 vCPUs (AMD EPYC, Intel Xeon).", "r²SCAN response to a field in VASP, 4 runs (98 atoms): 517 to 1,448 s each on 16 vCPUs (AMD EPYC, Intel Xeon).", "r²SCAN response to a field in VASP (again, by damped steps, as the Born charges had missed their sum rule), 3 runs (98 atoms): 1,721 to 3,617 s each on 16 vCPUs (AMD EPYC).", "r²SCAN+rVV10 force constants in VASP, 4 runs (98 atoms): 549 to 908 s each on 16 vCPUs (AMD EPYC).", "r²SCAN+rVV10 elastic constants in VASP, 6 runs (98 to 103 atoms): 648 to 1,411 s each on 16 vCPUs (AMD EPYC, Intel Xeon).", "HSE06 levels in VASP, 4 runs (98 atoms): 121 to 149 s each on 16 vCPUs (AMD EPYC, Intel Xeon).", "r²SCAN optical spectrum in VASP, 4 runs (98 atoms): 313 to 621 s each on 16 vCPUs (AMD EPYC, Intel Xeon)."]}